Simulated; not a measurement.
{"title": "an adsorbed ReBr₂ taking Br from the terrace, and leaving as ReBr₃, on Re(0001) with 4 Br on the cell's terrace", "sort": "a metal adatom's uptake of a ligand, and its desorption", "process": "chemical etching, by neutral molecules or atoms in a vacuum, with no ions, light or solvent", "equation": "*ReBr₂ + *Br → ReBr₃(g)", "notation": "A star marks an atom or group that is bound to the metal, and (g) one molecule in the gas. The adatom is written with every ligand that touches it, whether or not that also touches the terrace.", "surface": "Re(0001), with one Re adatom as *ReBr₂, and 4 further Br on the terrace in each cell (3.8 per nm²). A learned potential relaxed 240 arrangements, and DFT 3 of the lowest that have just those ligands on the adatom, a further Br near it and a whole terrace. The lowest that kept those ligands and the terrace in DFT is used, and another form may be lower.", "series": [{"series": "A metal's adatom takes a ligand from the terrace and desorbs (the element that it takes: Br; the atoms of that element that it already has: 2; its other ligands, which are O atoms: 0; the atoms of that element on the cell's terrace: 4)", "what_changes": "the metal and its face", "here": "Re on Re(0001)"}, {"series": "A metal's adatom takes a ligand from the terrace and desorbs (the metal and its face: Re on Re(0001); the atoms of that element that it already has: 2; its other ligands, which are O atoms: 0; the atoms of that element on the cell's terrace: 4)", "what_changes": "the element that it takes", "here": "Br"}, {"series": "A metal's adatom takes a ligand from the terrace and desorbs (the metal and its face: Re on Re(0001); the element that it takes: Br; its other ligands, which are O atoms: 0; the atoms of that element on the cell's terrace: 4)", "what_changes": "the atoms of that element that it already has", "here": 2}, {"series": "A metal's adatom takes a ligand from the terrace and desorbs (the metal and its face: Re on Re(0001); the element that it takes: Br; the atoms of that element that it already has: 2; its other ligands, which are O atoms: 0)", "what_changes": "the atoms of that element on the cell's terrace", "here": 4}], "method": {"slab": "The slab was cut from the bulk crystal, with 4 atomic layers. The lowest 2 are held at the bulk's places. For this record DFT relaxed all but the 32 held atoms of the slab's 71 (Re₆₅Br₆), in a periodic cell of 11.01 by 11.01 Å at 120° (1.05 nm²) that is 22.5 Å high.", "dft": "Plane-wave PAW DFT, with a cutoff of 510 eV (around which the plane waves fade out), a 3×3 mesh of k-points centred on Γ, Gaussian smearing of 0.2 eV and a dipole correction. Each gas is one molecule in a box, at the same cutoff. Structures were converged on r²SCAN+rVV10's own forces, to 0.03 eV/Å unless a doubt says otherwise, by our optimiser, in which a learned potential only chooses the next point. Each energy is then a single point with a search for lower electronic states, magnetic ones included. The values in rev-vdW-DF2 and RPBE are such single points on r²SCAN+rVV10's structures, and not those methods' own minima or saddles. RPBE has no dispersion term, so can put a state that dispersion binds, as it does a large adsorbed molecule, far too high.", "search": "Paths were searched with the potential PET-MAD (PET-MAD-S 1.6, learned from r²SCAN without spin), with D3(BJ) added. From 2 choices of reacting atoms it relaxed 458 poses with the bonds half made, tried to climb from 67 of them to saddles, and drove the bonds from 40 other starts, and found 54 paths, repeats included. The choices were of these sorts: with Br pulled along the terrace; with Br pulled off the terrace. 5 of the lowest paths were then tried in DFT. The record gives the lowest, preferring those without side reactions. Each saddle has a negative curvature in DFT, and was followed down on both sides. A lower path, or another reaction altogether, may exist. Beside those counts, a second search from 80 new starts, with another learned potential, offered DFT two further paths. A further search with the first potential set a terrace's Br down all around the group, and pulled it in from 3 places where it came to rest. That gave no path, or none that looked clearly better, for DFT to follow.", "zero_point_terms": "They are harmonic, from the vibrations of 9 atoms at and around the reacting bonds, with all the others held.", "warnings": "The optimiser's points go through the program's interface for dynamics, which can warn of a trajectory's energy whenever the search jumps to an unrelated structure. A real change of electronic state at a given structure shows against its single point, and is then listed as a doubt."}, "known_errors": ["This sort of step hasn't been checked against measurements. In a related check of 14 measured bonds of H, O, Cl and I atoms to metals, r²SCAN+rVV10 overbound by a mean 12% (28% in the four with a halogen), where RPBE erred by 5%.", "In 25 such steps whose site and path were searched again, from other seeds and harder, the barrier moved by a mean 0.09 eV (16%). It fell by 0.1 to 0.2 eV in four, and rose by 0.1 to 0.5 eV in six. ", "Energies are electronic ones, extrapolated to no smearing, with no zero-point, thermal or entropy terms and no spin–orbit coupling. They hold for this slab and coverage, and the slab's size wasn't varied for this case.", "The adatom stands for one that a step edge, an ion or earlier etching has supplied, and the cost of making it isn't included. Real metals often etch through a thicker reacted layer, or as dimers and trimers, which weren't calculated."], "doubts": ["The leaving molecule has an open shell, for which semilocal DFT without spin–orbit coupling is less sure. That bears only on the energies to the gas.", "Some of these results are doubtful; see the notes after them."], "reacting_bonds": {"mechanism_searched": "The adatom binds one more Br, which may also stay bound to the terrace. The path ends at the adsorbed ReBr₃, if that has a minimum, and the desorption is then given only as an energy.", "bonds_to_form": ["Re65–Br68"], "bonds_free_to_break_or_stay": ["Re49–Br68", "Re52–Br68"]}, "outcome": "One saddle was found on the path. The step's largest rise is from the surface before the step to the products apart. Another ligand's bond also changes on the way, so the path isn't that of this uptake alone. At the path's end the new ligand is on 2 terrace atoms.", "values": [{"quantity": "barrier, on a path with further reactions", "definition": "The energy of the saddle less that of the surface before the step.", "eV": {"r²SCAN+rVV10": 0.97, "rev-vdW-DF2": 0.9, "RPBE": 0.95}, "agreement": "The slab's 2 methods with dispersion span 0.07 eV, or 7% of r²SCAN+rVV10's value.", "zero_point_term_to_add_eV": {"r²SCAN+rVV10": -0.02}}, {"quantity": "reverse barrier, with further reactions", "definition": "The energy of the saddle less that of the path's end. It isn't that of the equation as written, since other bonds have changed too (in the path's end, Re65–Br66 parted).", "eV": {"r²SCAN+rVV10": 0.07, "rev-vdW-DF2": 0.05, "RPBE": 0.05}, "agreement": "The slab's 2 methods with dispersion span 0.02 eV.", "zero_point_term_to_add_eV": {"r²SCAN+rVV10": -0.01}}, {"quantity": "largest rise", "definition": "Each method's own largest rise from one state to a later one, between the reactants and the products, among the states that it calculated. In r²SCAN+rVV10 it's from the surface before the step to the products apart.", "eV": {"r²SCAN+rVV10": 6.57, "rev-vdW-DF2": 6.54, "RPBE": 4.26}, "agreement": "The slab's 2 methods with dispersion span 0.03 eV, or 0% of r²SCAN+rVV10's value.", "zero_point_term_to_add_eV": {"r²SCAN+rVV10": -0.03}}, {"quantity": "reaction energy", "definition": "The energy of the products apart less that of the surface before the step. It's negative where the step releases energy. The surface after is the lowest of 3 relaxed forms.", "eV": {"r²SCAN+rVV10": 6.57, "rev-vdW-DF2": 6.54, "RPBE": 4.26}, "agreement": "The slab's 2 methods with dispersion agree on the sign, and span 0.03 eV, or 0% of r²SCAN+rVV10's value. RPBE, without dispersion, has the same sign as r²SCAN+rVV10.", "zero_point_term_to_add_eV": {"r²SCAN+rVV10": -0.03}}, {"quantity": "reaction energy before anything leaves, with further reactions", "definition": "The energy of the path's end less that of the surface before the step. The path's end may not be the adsorbed product's lowest form. It isn't that of the equation as written, since other bonds have changed too (in the path's end, Re65–Br66 parted).", "eV": {"r²SCAN+rVV10": 0.9, "rev-vdW-DF2": 0.85, "RPBE": 0.9}, "agreement": "The slab's 2 methods with dispersion agree on the sign, and span 0.05 eV, or 6% of r²SCAN+rVV10's value. RPBE, without dispersion, has the same sign as r²SCAN+rVV10.", "zero_point_term_to_add_eV": {"r²SCAN+rVV10": -0.01}}, {"quantity": "desorption energy of what leaves, with further reactions", "definition": "The energy of the products apart less that of the path's end. It includes the surface's relaxation afterwards, and no barrier to it was searched for. The path's end may not be the adsorbed product's lowest form. It isn't that of the equation as written, since other bonds have changed too (in the path's end, Re65–Br66 parted).", "eV": {"r²SCAN+rVV10": 5.67, "rev-vdW-DF2": 5.69, "RPBE": 3.36}, "agreement": "The slab's 2 methods with dispersion agree on the sign, and span 0.02 eV, or 0% of r²SCAN+rVV10's value. RPBE, without dispersion, has the same sign as r²SCAN+rVV10.", "zero_point_term_to_add_eV": {"r²SCAN+rVV10": -0.02}}, {"quantity": "reaction energy to the lowest adsorbed product found", "definition": "The energy of the lowest adsorbed product of a separate search, to which no path was calculated, less that of the surface before the step. In it the adatom is on 3 terrace atoms, and has Br at 2.48 Å (on 1 terrace atom), Br at 2.49 Å (clear of the terrace) and Br at 2.68 Å (on 3 terrace atoms).", "eV": {"r²SCAN+rVV10": 0.7, "rev-vdW-DF2": 0.63, "RPBE": 0.42}, "agreement": "The slab's 2 methods with dispersion agree on the sign, and span 0.07 eV, or 10% of r²SCAN+rVV10's value. RPBE, without dispersion, has the same sign as r²SCAN+rVV10."}, {"quantity": "desorption energy from the lowest adsorbed product found", "definition": "The energy of the products apart less that of this adsorbed product. No barrier to it was searched for.", "eV": {"r²SCAN+rVV10": 5.87, "rev-vdW-DF2": 5.91, "RPBE": 3.84}, "agreement": "The slab's 2 methods with dispersion agree on the sign, and span 0.04 eV, or 1% of r²SCAN+rVV10's value. RPBE, without dispersion, has the same sign as r²SCAN+rVV10."}], "notes": ["In the surface after the step the other adsorbed Br atoms are in the lowest arrangement that was relaxed for this record, so the energies to the gas include their rearranging."], "states": {"about": "All of these are r²SCAN+rVV10's, unless a key names another method. An atom's number is its place in the cell, and a bonded neighbour is any atom within about 1.3 times the sum of the covalent radii, which at a saddle can be a mere contact. Energies count from the surface before the step, with any arriving gas far away. An imaginary wavenumber is from DFT's curvature along a direction that the optimiser's model gave, so its size is a lower limit. Atoms' moments are Hirshfeld's. Where a molecule has no bound empty level, its LUMO is a state of its box. A d band's centre is taken from 10 eV below the Fermi level to 5 eV above. The dipole is the whole cell's, and is positive where its positive end is on top.", "in_order": [{"state": "the surface before the step", "is": "a minimum", "energy_eV": 0.0, "lengths_Å": {"Re65–Br68": 5.04, "Re49–Br68": 2.66, "Re52–Br68": 2.67}, "bonded_neighbours_Å": {"Re49": "9 Re at 2.61 to 2.80, Br68 2.66", "Re52": "9 Re at 2.62 to 2.77, Br68 2.67", "Re65": "Re58 2.36, Re59 2.38, Re54 3.00, Re63 3.06, Br67 2.44, Br66 2.45", "Br68": "Re49 2.66, Re52 2.67, Re64 2.76"}, "bader_charges_e": {"Re49": 0.1, "Re52": 0.1, "Re65": 0.36, "Br68": -0.45}, "work_function_eV": 4.57, "d_band_centres_from_the_fermi_level_eV": {"Re49": -0.87, "Re52": -0.83, "Re65": -1.2}, "dipole_e_Å": 0.4}, {"state": "the path's start", "is": "a minimum", "energy_eV": 0.0, "lengths_Å": {"Re65–Br68": 5.04, "Re49–Br68": 2.66, "Re52–Br68": 2.67}}, {"state": "the saddle", "is": "a saddle", "energy_eV": 0.97, "lengths_Å": {"Re65–Br68": 3.0, "Re49–Br68": 4.08, "Re52–Br68": 3.12}, "angles_deg": {"Re49–Br68–Re65": 132, "Re52–Br68–Re65": 114}, "imaginary_wavenumber_per_cm": 60, "bonded_neighbours_Å": {"Re49": "9 Re at 2.62 to 2.84, Br69 2.65", "Re52": "9 Re at 2.60 to 2.78", "Re65": "Re58 2.33, Re59 2.40, Re63 2.82, Re54 3.14, Br67 2.44, Br66 2.77, Br68 3.00", "Br68": "Re64 2.69, Re63 2.72, Re65 3.00"}, "bader_charges_e": {"Re49": 0.08, "Re52": 0.04, "Re65": 0.36, "Br68": -0.45}, "work_function_eV": 4.74, "dipole_e_Å": 0.3, "other_bonds_since_the_reactants": "Re49–Br69, Re62–Br66 and Re63–Br68 formed, and Re62–Br69 and Re63–Br66 parted"}, {"state": "the path's end", "is": "a minimum", "energy_eV": 0.9, "lengths_Å": {"Re65–Br68": 2.57, "Re49–Br68": 4.56, "Re52–Br68": 3.49}, "bonded_neighbours_Å": {"Re49": "Br69 2.62, 9 Re at 2.63 to 2.84", "Re52": "9 Re at 2.59 to 2.78", "Re65": "Re59 2.33, Re58 2.42, Re63 2.85, Re54 3.14, Br67 2.43, Br68 2.57", "Br68": "Re65 2.57, Re63 2.70, Re64 3.03"}, "bader_charges_e": {"Re49": 0.08, "Re52": 0.01, "Re65": 0.35, "Br68": -0.44}, "work_function_eV": 4.77, "dipole_e_Å": 0.29, "other_bonds_since_the_reactants": "Re49–Br69, Re62–Br66 and Re63–Br68 formed, and Re62–Br69, Re63–Br66 and Re65–Br66 parted"}, {"state": "the surface after the step", "is": "a minimum", "bonded_neighbours_Å": {"Re49": "9 Re at 2.60 to 2.81, Br70 2.66", "Re52": "Br70 2.65, 9 Re at 2.65 to 2.85"}, "bader_charges_e": {"Re49": 0.08, "Re52": 0.02}, "work_function_eV": 4.66, "dipole_e_Å": 0.37}, {"state": "the leaving gas", "is": "a molecule of ReBr₃", "lengths_Å": {"Re65–Br68": 2.38}, "bonded_neighbours_Å": {"Re65": "Br68 2.38, Br66 2.38, Br67 2.38", "Br68": "Re65 2.38"}, "bader_charges_e": {"Re65": 1.2, "Br68": -0.43}, "moments_muB": {"molecule": 4.0, "Re65": 3.34, "Br66": 0.25, "Br67": 0.25, "Br68": 0.17}, "homo_lumo_gap_eV": {"r²SCAN+rVV10": 1.34}}]}, "structures": {"about": "Positions in Å of the reacting groups and the atoms that hold them, with the vacuum along +z. The minima and saddles are r²SCAN+rVV10's. The slab is periodic in its plane, so two bonded atoms may be printed a cell apart.", "the path's start": "Re49 6.90 10.32 12.60; Re52 8.25 7.94 12.62; Re54 2.72 3.16 12.66; Re58 5.59 3.07 12.70; Re59 4.08 5.67 12.70; Re62 8.30 3.21 12.60; Re63 6.87 5.54 12.68; Re64 5.53 7.96 12.61; Re65 4.77 4.31 14.53; Br66 6.79 5.33 15.47; Br67 2.80 3.16 15.41; Br68 6.98 8.82 14.79", "the saddle": "Re49 6.92 10.33 12.63; Re52 8.24 7.95 12.58; Re54 2.75 3.19 12.68; Re58 5.55 3.04 12.63; Re59 4.05 5.66 12.68; Re62 8.25 3.25 12.63; Re63 6.86 5.59 12.66; Re64 5.55 7.94 12.60; Re65 5.05 4.39 14.46; Br66 7.58 3.64 15.30; Br67 3.13 3.31 15.52; Br68 6.45 7.00 14.95", "the path's end": "Re49 6.93 10.31 12.63; Re52 8.25 7.96 12.56; Re54 2.76 3.17 12.67; Re58 5.57 3.09 12.66; Re59 4.00 5.66 12.66; Re62 8.28 3.22 12.67; Re63 6.86 5.59 12.67; Re64 5.55 7.93 12.59; Re65 4.93 4.54 14.48; Br66 7.92 3.32 15.23; Br67 3.15 3.24 15.50; Br68 6.39 6.54 15.15"}, "notes_on_the_results": {"doubts": ["By the path's end, Re65–Br66 parted too. The equation doesn't show that, and the energies include it."]}, "run_times": ["search for an adatom's site with the learned potential PET-MAD and D3(BJ), 2 runs (71 atoms): 651 to 931 s each on 16 vCPUs (AMD EPYC).", "r²SCAN+rVV10 relaxation, with the learned potential PET-MAD choosing the steps, 11 runs (67 to 71 atoms): 116 to 628 s each on 16 vCPUs (AMD EPYC, AMD EPYC 9755, Intel Xeon).", "r²SCAN+rVV10 single point, with a search for lower electronic states, 14 runs (67 to 71 atoms): 378 to 1,901 s each on 16 vCPUs (AMD EPYC, Intel Xeon, Intel Xeon Platinum 8375C).", "r²SCAN+rVV10 relaxations of a molecule in the DFT code, from several shapes and spins (4 atoms): 2,952 s on 8 vCPUs (Intel Xeon).", "starts for a second search with the learned potential PET-MAD and D3(BJ), 2 runs (71 atoms): 548 to 585 s each on 8 vCPUs (AMD EPYC).", "searches for saddles and their ends with a learned potential, and not DFT, 2 runs (71 atoms): 28 to 81 s each on one shared H100.", "single points on a second search's paths with the learned potential PET-MAD and D3(BJ), 2 runs (71 atoms): 70 to 75 s each on 4 vCPUs (AMD EPYC).", "search for the step's paths with the learned potential PET-MAD and D3(BJ), 2 runs (71 atoms): 2,546 to 2,871 s each on 16 vCPUs (AMD EPYC, Intel Xeon).", "r²SCAN+rVV10 search for saddles and their ends in the DFT code, with the learned potential PET-MAD choosing the steps (71 atoms): 6,418 s on 16 vCPUs (Intel Xeon).", "relaxations with the learned potential PET-MAD and D3(BJ) (67 atoms): 169 s on 8 vCPUs (Intel Xeon).", "r²SCAN+rVV10 relaxation of a molecule in the DFT code, with the learned potential PET-MAD choosing the steps, 2 runs (4 atoms): 118 to 291 s each on 8 vCPUs (Intel Xeon).", "r²SCAN+rVV10 single point of a molecule in the DFT code, with a search for lower electronic states, 2 runs (4 atoms): 82 to 86 s each on 8 vCPUs (Intel Xeon).", "rev-vdW-DF2 single point of a molecule in the DFT code, with a search for lower electronic states (4 atoms): 21 s on 8 vCPUs (AMD EPYC).", "RPBE single point of a molecule in the DFT code, with a search for lower electronic states (4 atoms): 39 s on 8 vCPUs (Intel Xeon).", "rev-vdW-DF2 single point, with a search for lower electronic states, 2 runs (71 atoms): 217 to 523 s each on 16 vCPUs (AMD EPYC, Intel Xeon).", "RPBE single point, with a search for lower electronic states, 2 runs (71 atoms): 526 to 758 s each on 16 vCPUs (Intel Xeon).", "rev-vdW-DF2 single points on 3 structures in the DFT code, with a search for lower electronic states (71 atoms): 651 s on 16 vCPUs (AMD EPYC).", "RPBE single points on 3 structures in the DFT code, with a search for lower electronic states (71 atoms): 986 s on 16 vCPUs (Intel Xeon).", "r²SCAN+rVV10 force constants by finite differences in the DFT code, 4 runs (67 to 71 atoms): 998 to 1,723 s each on 16 vCPUs (AMD EPYC, Intel Xeon).", "r²SCAN+rVV10 force constants by finite differences in the DFT code (4 atoms): 119 s on 8 vCPUs (AMD EPYC).", "search for paths from an adatom's other sides with the learned potential PET-MAD and D3(BJ) (71 atoms): 1,286 s on 16 vCPUs (AMD EPYC)."]}